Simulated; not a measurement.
{"guest": "W", "face": "RuAl(100)", "about": "W in place of Al, from the face inwards. That bears on whether it gathers at the face of a growing film of RuAl, or is buried in it. The face was cut from the crystal with a = 2.99 Å, with Al outermost.", "method": "Plane-wave PAW DFT in VASP 6.6.1, with its usual datasets at 450 eV. rev-vdW-DF2 made the structures, from the proposals of the learned potential PET-MAD. RPBE, BEEF-vdW and r²SCAN+rVV10 are single points on those, with all lengths scaled to each one's own lattice. The face is an ideal one, in a small cell with no other defect, and energies are electronic unless they say otherwise. The slab is Al40Ru32, 11.8 Å thick with its lowest 24 atoms held, in a cell of 0.72 nm² by 25.5 Å. Its k-mesh is 3×3 for structures and 4×4 shifted for energies, which are extrapolated from a Gaussian smearing of 0.2 eV, and have a dipole correction. The slab's runs have no spin, and each state was tested for a magnet from one start in rev-vdW-DF2. Against rev-vdW-DF2's, lengths are +1.0% in RPBE, +0.6% in BEEF-vdW, -0.4% in r²SCAN+rVV10. The guest is counted from solid W, and the atom that it replaces from solid Al, which needn't be in equilibrium with this compound.", "search": "One Al atom was replaced in each of 3 of its planes. At each site, PET-MAD relaxed 32 starts up to 1.5 Å off the site, and DFT the lowest one or two that stayed within 2.4 Å of it and left the other atoms on theirs. Any structure in which whole planes of the film had slid was set aside, even if lower, since these values are for the unfaulted film. The guest may be lower between the atoms, on top of the face, or where a neighbour has filled the site, none of which is sought here, and nor is any barrier.", "known_errors": ["Our check against measurements, mostly quoted ones, had only lone atoms in pure metals, with no halogen and only two on a lattice site. It added the interstitials' zero-point energies. For the deepest H's energy against the enthalpy of solution in the bulk, in 14 cases (H), rev-vdW-DF2 was off by a mean 0.11 eV (24% of their mean size), and by 21% in the changes between them, which met our mark. The first figure is 42% in RPBE, 52% in BEEF-vdW and 23% in r²SCAN+rVV10. For the face's state against the deepest, beside the enthalpy of segregation, in 15 cases (C, S, Si and H), rev-vdW-DF2 was off by a mean 0.29 eV (23% of their mean size), and by 56% in the changes between them, which missed our mark. The first figure is 25% in RPBE, 25% in BEEF-vdW and 30% in r²SCAN+rVV10. Those on a lattice site were off by 0.70 eV (50%) and 0.75 eV (79%), against measurements that we had marked beforehand as weak.", "In random samples, the differences between a case's states and tops moved by a mean 0.01 eV (1% of their mean size) and at most 0.10 eV, in 174 cases, with two more k-points each way in rev-vdW-DF2. Lone atoms' formation energies then moved by a mean 0.01 eV (1% of their mean size) and at most 0.14 eV, in 171 cases. The Bader charges' grid wasn't tested.", "Our DFT code, a second code with its own datasets, differed on the energies between states and tops by a mean 0.02 eV (1% of their mean size) and at most 0.14 eV, in 122 cases, and in r²SCAN+rVV10 by a mean 0.02 eV (1% of their mean size) and at most 0.15 eV, in 122 cases. It didn't repeat the formation energies.", "On lattice sites, a larger slab moved those differences in rev-vdW-DF2 by a mean 0.11 eV (13% of their mean size) and at most 0.53 eV, in 18 cases, and the formation energies by a mean 0.09 eV (5% of their mean size) and at most 0.59 eV, in 20 cases.", "Between the atoms, a larger slab moved those differences in rev-vdW-DF2 by a mean 0.08 eV (4% of their mean size) and at most 0.37 eV, in 9 cases, and the formation energies by a mean 0.05 eV (4% of their mean size) and at most 0.20 eV, in 9 cases.", "With three times the starts, on the same potential, 1 of 119 states and 1 of 15 tops were new or over 0.05 eV lower."], "sites": [{"site_under_the_outermost_atoms_Å": 0.0, "the_guest_lies": "in the site", "formation_energy_eV": {"rev-vdW-DF2": 2.4, "RPBE": 2.28, "BEEF-vdW": 2.4, "r²SCAN+rVV10": 2.64, "range": "0.36 eV, 15% of their mean size", "signs": "agree"}, "energy_over_that_at_5.8_Å_eV": {"rev-vdW-DF2": 2.08, "RPBE": 1.99, "BEEF-vdW": 2.02, "r²SCAN+rVV10": 2.38, "range": "0.39 eV, 18% of their mean size", "signs": "agree"}, "in_rev-vdW-DF2": {"move_off_the_site_Å": 0.0, "height_over_the_clean_face's_outermost_atoms_Å": 0.0, "nearest_neighbours_Å": {"Ru": [2.45, 2.45, 2.45, 2.45], "Al": [2.88]}, "bader_charge_e": 0.34, "largest_move_of_a_film_atom_Å": 0.08, "it_and_its_neighbours_Å": "W 0.00 0.00 0.00; Ru 2.10 0.00 -1.25; Ru 0.00 -2.10 -1.25; Ru 0.00 2.10 -1.25; Ru -2.10 0.00 -1.25; Al 0.00 0.00 -2.88"}}, {"site_under_the_outermost_atoms_Å": 2.8, "the_guest_lies": "in the site", "formation_energy_eV": {"rev-vdW-DF2": 0.62, "RPBE": 0.58, "BEEF-vdW": 0.68, "r²SCAN+rVV10": 0.61, "range": "0.10 eV, 16% of their mean size", "signs": "agree"}, "energy_over_that_at_5.8_Å_eV": {"rev-vdW-DF2": 0.3, "RPBE": 0.29, "BEEF-vdW": 0.3, "r²SCAN+rVV10": 0.35, "range": "0.06 eV, 19% of their mean size", "signs": "agree"}, "in_rev-vdW-DF2": {"move_off_the_site_Å": 0.07, "height_over_the_clean_face's_outermost_atoms_Å": -2.88, "nearest_neighbours_Å": {"Ru": [2.55, 2.55, 2.55, 2.55, 2.68, 2.68, 2.68, 2.68], "Al": [2.92, 2.94, 3.02, 3.02, 3.02, 3.02]}, "bader_charge_e": 0.78, "largest_move_of_a_film_atom_Å": 0.06, "it_and_its_neighbours_Å": "W 0.00 0.00 -2.88; Ru 0.00 2.13 -4.29; Ru 0.00 -2.13 -4.29; Ru 2.13 0.00 -4.29; Ru -2.13 0.00 -4.29; Ru -2.11 0.00 -1.23; Ru 0.00 -2.11 -1.23; Ru 2.11 0.00 -1.23; Ru 0.00 2.11 -1.23; Al 0.00 0.00 -5.80; Al 0.00 0.00 0.06; Al -2.13 -2.13 -2.79; Al 2.13 2.13 -2.79; Al -2.13 2.13 -2.79; Al 2.13 -2.13 -2.79"}}, {"site_under_the_outermost_atoms_Å": 5.8, "the_guest_lies": "in the site", "formation_energy_eV": {"rev-vdW-DF2": 0.32, "RPBE": 0.29, "BEEF-vdW": 0.38, "r²SCAN+rVV10": 0.26, "range": "0.12 eV, 38% of their mean size", "signs": "agree"}, "in_rev-vdW-DF2": {"move_off_the_site_Å": 0.02, "height_over_the_clean_face's_outermost_atoms_Å": -5.77, "nearest_neighbours_Å": {"Ru": [2.6, 2.6, 2.6, 2.6, 2.6, 2.6, 2.6, 2.6], "Al": [3.0, 3.0, 3.02, 3.02, 3.02, 3.02]}, "bader_charge_e": 0.81, "largest_move_of_a_film_atom_Å": 0.06, "it_and_its_neighbours_Å": "W 0.00 0.00 -5.77; Ru 0.00 2.12 -7.28; Ru -2.12 0.00 -7.28; Ru 2.12 0.00 -7.27; Ru 0.00 -2.12 -7.27; Ru 0.00 -2.12 -4.27; Ru 2.12 0.00 -4.27; Ru -2.12 0.00 -4.27; Ru 0.00 2.12 -4.27; Al 0.00 0.00 -2.77; Al 0.00 0.00 -8.78; Al 2.13 -2.13 -5.77; Al -2.13 -2.13 -5.77; Al 2.13 2.13 -5.77; Al -2.13 2.13 -5.77"}}], "run_times": ["rev-vdW-DF2 single points on a crystal at several volumes in VASP, 3 runs (1 to 2 atoms): 364 to 403 s each on 16 vCPUs (AMD EPYC).", "RPBE single points on a crystal at several volumes in VASP, 3 runs (1 to 2 atoms): 19 to 29 s each on 16 vCPUs (AMD EPYC).", "BEEF-vdW single points on a crystal at several volumes in VASP, 3 runs (1 to 2 atoms): 228 to 378 s each on 16 vCPUs (AMD EPYC, Intel Xeon).", "r²SCAN+rVV10 single points on a crystal at several volumes in VASP, 3 runs (1 to 2 atoms): 94 to 100 s each on 16 vCPUs (AMD EPYC).", "a search with the learned potential PET-MAD, 4 runs (72 atoms): 42 to 63 s each on 16 vCPUs (AMD EPYC, Intel Xeon).", "rev-vdW-DF2 relaxation of a slab in VASP, with the learned potential PET-MAD choosing the steps, 5 runs (72 atoms): 591 to 1,344 s each on 16 vCPUs (AMD EPYC, Intel Xeon).", "rev-vdW-DF2 single point on a slab in VASP, with Bader's charges by critic2, 4 runs (72 atoms): 668 to 793 s each on 16 vCPUs (AMD EPYC).", "RPBE, BEEF-vdW and r²SCAN+rVV10 single points on a slab in VASP, 4 runs (72 atoms): 2,734 to 5,047 s each on 16 vCPUs (AMD EPYC, Intel Xeon).", "rev-vdW-DF2 test for spin in VASP, 4 runs (72 atoms): 1,777 to 2,975 s each on 16 vCPUs (AMD EPYC, Intel Xeon)."]}